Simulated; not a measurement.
{"formula": "KCaCeBr6", "space_group": "P-31c", "property": "orbital make-up of the electronic states", "method": {"name": "r²SCAN+U (U = 1 eV on Ce), with Löwdin's projections of the states", "program": "dft", "known_error": "We haven't tested it with a U on an f shell, and without a U another choice of orbitals often changes a share by 10 to 60% of itself, and typically moves a centre by 0.1 eV, or by 0.3 for an early metal's d and 0.7 for a metal's p."}, "notes": ["The DFT code projects the states on free atoms' orbitals, made orthogonal by Löwdin's method, and our own script averages over energy, so counts and shares are approximate.", "A shell's centre is the mean energy of the middle 80% of its filled states, over all its element's atoms, and its marks are the means around their 10% and 90% points. Its count includes its share of the bonds, so a formally empty shell has one too.", "Energies are from the valence-band top, and states are counted down to −12 eV, or −17 for K 3p, Ce 5d and Br 4p. A shell may have gaps between its marks, so its centre is a mean and needn't be a level. Weight in a distant band can pull a mark far out, and the centre too.", "The U lowers the filled states of the shell that it acts on and raises the empty ones, so these figures depend on its size.", "The shares of the highest filled and the lowest empty state are means over any states that are degenerate with them. Those within 0.3 eV can differ, since a flatter band nearby can outweigh that state.", "The rest of the states lies in shells that aren't named, such as most elements' outer s, or in no orbital, as between the atoms. Most metals' empty p shells aren't projected on, so their neighbours' counts and shares take in part of that weight.", "The empty d shell of Ca is projected on for the shares, and not for the counts.", "The d shells of Ca and Ce are wide enough to take in part of the neighbours' states, so their weight in the filled states can be too high.", "These states are calculated without spin–orbit coupling, which would split Br 4p and Ce 4f.", "The remaining notes are on the crystal's structure and ground state.", "In our tests on UO₂, CeO₂ and CeF₃, the gap in r²SCAN+U was about 1 to 3 eV too narrow (against the measured gaps in Chen and Kaltsoyannis, J. Phys. Chem. C 126, 11426, 2022; Lukens et al., Chemical Science, 2023; and Itoh et al., Journal of Luminescence, 2009).", "r²SCAN+U can choose the wrong magnetic order, or give one to a crystal that really has none."], "caution": "The crystal's structure or ground state is in some doubt; see the notes after the results.", "values": {"filled_shells": {"K 3p": {"electrons_per_atom": 6.0, "centre_eV": -13.08, "lower_mark_eV": -13.1, "upper_mark_eV": -13.1}, "Ce 5d": {"electrons_per_atom": 1.6, "centre_eV": null, "lower_mark_eV": null, "upper_mark_eV": -2.1}, "Ce 4f": {"electrons_per_atom": 1.2, "centre_eV": -0.14, "lower_mark_eV": -1.8, "upper_mark_eV": 0.0}, "Br 4p": {"electrons_per_atom": 5.6, "centre_eV": -2.28, "lower_mark_eV": -3.1, "upper_mark_eV": -1.6}}, "shares_within_0.3_eV_of_the_valence_band_top_percent": {"Ce 4f": 100}, "shares_within_0.3_eV_of_the_conduction_band_bottom_percent": {"Ce 4f": 96, "Br 4p": 3, "the rest": 1}, "shares_of_the_highest_filled_state_percent": {"Ce 4f": 100}, "shares_of_the_lowest_empty_state_percent": {"Ce 4f": 96, "Br 4p": 2, "Ca 3d": 1, "the rest": 1}, "other_spins_edge_below_the_valence_band_top_eV": 1.44, "other_spins_edge_above_the_conduction_band_bottom_eV": 0.85, "top_and_bottom_have_opposite_spins": false}, "structure": {"cell": {"a": 7.546, "c": 13.989}, "sites": [["K", "2b", 0, 0, 0], ["Ca", "2c", "1/3", "2/3", 0.25], ["Ce", "2d", "2/3", "1/3", 0.25], ["Br", "12i", 0.0027, 0.366, 0.1325]], "relaxed_in": "r²SCAN+U (U = 1 eV on Ce)", "starting_structure": "a calculated one from the Alexandria database"}, "ground_state": {"method": "r²SCAN+U", "program": "dft", "energy_above_hull_meV_per_atom": 16, "magnetic_order": "ferromagnetic", "kind_of_order_is_decided_in_this_method": false}, "notes_on_the_results": {"notes": ["Part of Ce 5d lies far down, among the s bands, which pull its lower mark down to −13.9 eV, and can pull its centre too, which comes out at −3.85 eV, so neither is given as a value.", "The highest energy at which K 3p holds most of the states is −13.05 eV, and the next band begins 9.65 eV above that.", "The remaining notes are on the crystal's structure and ground state.", "The magnetic order is undecided, since the lowest states are too close to rank with confidence. The spins lie 7.5 Å or more apart and hardly couple, so they would be paramagnetic at all but the lowest temperatures.", "The electrons with a U may settle in several states, and this is the lowest that a search found in this cell."]}, "run_times": {"this_property": ["r²SCAN+U single point with density of states, 2 runs (18 atoms, 48 k-points, 324-point k-mesh for the density of states, spin-polarised): 86 s to 2.5 min each on 16 vCPUs (Intel Xeon).", "Of these, the runs added for the analysis of the shells (methods run: r²SCAN+U) used 23 vCPU-minutes.", "Of these, the runs added for the analysis of the band edges (methods run: r²SCAN+U) used 39 vCPU-minutes.", "A calculation may also rest on runs that weren't added for it."]}}